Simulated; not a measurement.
{"formula": "Ge3As2Se6", "space_group": "R-3m", "property": "surface energy and band edges", "of": {"face": "(0 0 0 1)", "termination": "Se, with As at 1.39 Å beneath it as cut"}, "method": {"name": "r²SCAN+rVV10 on a slab, with HSE06 for the band edges that are marked so", "program": "dft", "known_error": "In our tests on ten faces, ionisation energies were on average 0.4 eV off in HSE06 and 0.8 in r²SCAN, and up to 1.1 and 1.7 too low (MgO), and seven faces' affinities 0.3 and 0.4 eV off on average, and up to 0.9 and 1.2; the surface energy is untested."}, "notes": ["Layers, chains or molecules can stay where the learned potential left them, with forces under the limit, so the outer atoms' moves are unsure.", "The cut breaks no bond between nearest neighbours.", "The slab is bare and stoichiometric. A learned potential (PET-OMat) chose its cut and starting positions, from which r²SCAN+rVV10 relaxed it, with its middle held. A reconstruction may have been missed."], "caution": "Some of these results are doubtful; see the notes after them.", "values": {"surface_energy_J_per_m2": 0.17, "cleavage_energy_meV_per_A2": 20.6, "ionisation_energy_eV": 4.84, "electron_affinity_eV": 4.45, "ionisation_energy_hse06_eV": 4.84, "electron_affinity_hse06_eV": 4.27, "gap_at_face_eV": 0.39, "tensile_surface_stress_averaged_over_directions_N_per_m": 0.1, "outer_atoms_move_out_from_slab_middle_A": {"Se": -0.01}}, "structure": {"cell": {"a": 3.868, "c": 57.085}, "sites": [["Ge", "3a", 0, 0, 0], ["Ge", "6c", 0, 0, 0.2751], ["As", "6c", 0, 0, 0.4504], ["Se", "6c", 0, 0, 0.0863], ["Se", "6c", 0, 0, 0.1919], ["Se", "6c", 0, 0, 0.3621]], "relaxed_in": "r²SCAN+rVV10", "starting_structure": "a calculated one from the Alexandria database", "slab": {"atoms": 22, "thickness_A": 38.1, "surface_cell": {"a": 3.87, "b": 3.87, "gamma": 120.0}}}, "ground_state": {"method": "r²SCAN+rVV10", "program": "dft", "energy_above_hull_meV_per_atom": 112, "magnetic_order": "none"}, "notes_on_the_results": {"notes": ["The final run, on a finer mesh than the relaxation's, leaves forces of up to 0.10 eV/Å, so the moves are rough.", "The remaining notes are on the crystal's structure and ground state.", "In r²SCAN+rVV10, a gap as narrow as this crystal's is often half the real one, or less."]}, "run_times": {"this_property": ["The learned potential PET-OMat, first guess at the structure, which DFT may not use (11 atoms): 9 s on 4 vCPUs (Intel Xeon).", "The learned potential PET-OMat, screening and relaxations of candidate slabs, 3 runs (at most 128 atoms): from 1.8 min (1 face) to 5.6 min (15 faces) on 16 vCPUs (AMD EPYC), summing to 9.3 min.", "r²SCAN+rVV10 relaxation in a fixed cell (11 atoms, 36 k-points, cell with vacuum, 4 steps): 17 s on 4 vCPUs (AMD EPYC).", "r²SCAN+rVV10 relaxation in a fixed cell, 7 runs (cell with vacuum): from 12 s (22 atoms, 36 k-points, 4 steps) to 3.9 min (132 atoms, 6 k-points, 7 steps) on 16 vCPUs (AMD EPYC), summing to 11 min.", "r²SCAN+rVV10 single point, 5 runs (11 atoms): from 7 s (25 k-points, cell with vacuum) to 45 s (128 k-points) on 4 vCPUs, summing to 1.8 min.", "r²SCAN+rVV10 single point, 10 runs: from 11 s (22 atoms, 64 k-points, cell with vacuum) to 3.6 min (132 atoms, 8 k-points, cell with vacuum) on 16 vCPUs (AMD EPYC), summing to 11 min.", "r²SCAN+rVV10 single point with band energies, 4 runs (cell with vacuum): from 14 s (22 atoms, 64 k-points, bands at 16 k-points) to 6.5 min (132 atoms, 8 k-points, bands at 10 k-points) on 16 vCPUs (AMD EPYC), summing to 11 min.", "r²SCAN+rVV10 single point with band energies, 2 runs (11 atoms, bands at 1 k-point): 9 s (64 k-points) and 9 s (100 k-points) on 4 vCPUs (AMD EPYC).", "HSE06 single point with band energies (11 atoms, 64 k-points, bands at 6 k-points): 40 s on 16 vCPUs (AMD EPYC).", "HSE06 single point, 3 runs (cell with vacuum): from 15 s (11 atoms, 25 k-points) to 3.1 min (44 atoms, 5 k-points) on 16 vCPUs (AMD EPYC), summing to 6.2 min.", "Together these used 13 vCPU-hours.", "These runs were for 4 cuts of its faces together."]}}